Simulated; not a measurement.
{"formula": "Ni2H", "space_group": "P-3m1", "property": "optical response and colour of a metal", "method": {"name": "r²SCAN", "program": "dft", "known_error": "In our tests on 21 metals, its reflectance near 633 nm missed the measured one by 4 percentage points in the median, but by 19 to 28 in copper, TiN and AuAl₂, and in an earlier test by 38 in VN."}, "notes": ["The spectrum is that of independent particles, without local fields or spin–orbit coupling. The free electrons' damping isn't calculated, but taken as 0.1 eV. The transitions between bands are smeared by 0.1 eV, and their lifetimes, which would smooth peaks and dips, are left out.", "A reflectance is a flat surface's at normal incidence, and the colour is that of its mirror reflection in daylight. They and ε are means over polarisations. The film is free-standing and has that mean ε, and the sunlight is AM1.5G. The sphere is far smaller than the wavelength, and a value for a range is a mean over photon energy.", "These are the figures of the magnetic order that is given, and can change much with that order. The plasma energy and colour can be far off if the moments are false.", "The lowest plasmon is taken as the first energy at which ε₁ rises through zero with an ε₂ under 2, or under 5 if that zero is sharp. The strongest peak of energy loss can lie far higher. Over 8 eV ε₁ often grazes zero, so the plasmon can be many eV wide, and another zero could have counted. Its energy hasn't been tested against measurement."], "caution": "The crystal's structure or ground state is in some doubt; see the notes after the results.", "values": {"unscreened_plasma_energy_of_free_electrons_eV": 4.66, "least_unscreened_plasma_energy_over_polarisations_eV": 4.11, "polarisation_of_plasmon_and_onset": "across c", "lowest_plasmon_eV": 20.27, "interband_onset_eV": null, "reflectance_percent": {"450 nm": 60, "550 nm": 64, "633 nm": 66, "650 nm": 66}, "permittivity_at_633_nm": {"ε1": -11, "ε2": 20}, "interband_ε2": {"0.5 eV": 97, "0.75 eV": 59, "1 eV": 37, "1.25 eV": 28, "1.5 eV": 22, "2 eV": 19, "3 eV": 8.1, "5 eV": 4.5}, "plasmonic_quality_−ε1/ε2_at_633_nm": 0.53, "colour_CIELAB": {"L*": 84, "a*": -1, "b*": 4, "C*": 4}, "sunlight_absorbed_by_an_opaque_piece_percent": 33, "daylight_through_a_10_nm_film_percent": 25, "width_of_hyperbolic_range_eV": 0.0, "absorption_of_a_small_sphere_in_water_um2_per_um3": {"400 to 700 nm": 21, "700 to 1350 nm": 4.7}, "mean_interband_ε2_from_800_to_2500_nm": 44}, "structure": {"cell": {"a": 2.517, "c": 4.199}, "sites": [["Ni", "2d", "1/3", "2/3", 0.2605], ["H", "1a", 0, 0, 0]], "relaxed_in": "r²SCAN", "starting_structure": "a calculated one from the Materials Project"}, "ground_state": {"method": "r²SCAN", "program": "dft", "energy_above_hull_meV_per_atom": 43, "magnetic_order": "antiferromagnetic"}, "notes_on_the_results": {"notes": ["The free electrons' plasma energy is 4.66 eV (4.9 across c and 4.1 along c). The plasmon is given for light polarised across c, where the crystal conducts best. That polarisation's ε₁ first rises through zero at 4.51 eV, but with an ε₂ of 4.0 that is too damped to count as a plasmon. With such a loss a zero counts only if its width is under a fifth of its energy, and this one's width is 2.12 eV. The lowest zero that is sharp, or has little loss, is the plasmon at 20.27 eV.", "Up to 8 eV, the mean ε₂ of the transitions between bands has a local peak of 5.6 at 5.7 eV. For light polarised across c, the ε₂ of the transitions between bands is already over 1 at 0.3 eV, the lowest energy that is looked at, so no onset is given. A clear window, in which it stays under 1 just above the plasmon, is looked for only where the plasmon lies under 5 eV.", "Between 0.5 and 5 eV, a small sphere of it in water absorbs with its most prominent peak at 4.11 eV, where its cross-section for each volume is 81 μm² per μm³ and ε is −1.4 + 3.8i. The sphere's plasmon needs ε₁ near −3.5 and a small ε₂.", "From 5.85 eV to 6.23 eV, ε₁ is negative for one polarisation and positive for another. But to count as hyperbolic it has to be larger in size than ε₂ in both, and no such range is 0.05 eV wide. Within that stretch it comes nearest at 5.96 eV, where ε is 0.85 + 4.3i across c and −0.60 + 5.7i along c.", "The remaining notes are on the crystal's structure and ground state.", "DFT often gives a metal weak moments that the real one lacks, so this one's may not be real."]}, "run_times": {"this_property": ["r²SCAN single point with independent-particle optics (6 atoms, 5,408 k-points, 38 empty bands, spin-polarised): 11 min on 16 vCPUs (AMD EPYC)."]}}